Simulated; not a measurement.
{"formula": "Y8RuAl3", "space_group": "P6_3mc", "property": "Mössbauer parameters", "of": {"nucleus": "99Ru"}, "method": {"name": "r²SCAN", "program": "dft", "known_error": "In our tests its isomer shifts missed 11 measured ones by 0.06 mm/s on average, of a range of 1.9."}, "notes": ["The parameters are for atoms at rest. Velocities are for the γ ray of 89.4 keV. The coupling is eQVzz, for the excited level's tabulated quadrupole moment Q of +231 mb (Stone, IAEA, INDC(NDS)-0833, 2021).", "The isomer shift is against Ru metal, from the density at the nucleus by a straight line that is fitted to the measured shifts of 11 sites. Four of those are complex ions, which we calculated in salts of our own choice. We haven't compared this nucleus's calculated couplings with measured ones."], "structure": {"cell": {"a": 10.263, "c": 6.949}, "sites": [["Y", "2a", 0, 0, 0], ["Y", "2b", "1/3", "2/3", 0.1101], ["Y", "6c", 0.1741, 0.8259, 0.7772], ["Y", "6c", 0.4672, 0.5328, 0.4817], ["Ru", "2b", "1/3", "2/3", 0.7099], ["Al", "6c", 0.1625, 0.8375, 0.2404]], "relaxed_in": "r²SCAN", "starting_structure": "a guess, made by putting other elements into another crystal's structure, and relaxing or resizing it with learned potentials"}, "values": {"sites": {"Ru": {"isomer_shift_mm_per_s": 0.14, "quadrupole_coupling_mm_per_s": 0.11, "Vzz_1e21_V_per_m2": 1.45, "asymmetry": 0, "Vzz_axis": "along c (towards a neighbouring Y)"}}}, "ground_state": {"method": "r²SCAN", "program": "dft", "energy_above_hull_meV_per_atom": 2, "magnetic_order": "none"}, "notes_on_the_results": {"notes": ["By Löwdin's projections, Ru's d orbitals hold 7.50 electrons, and dxy + dx²−y² − (dxz + dyz)/2 − dz² is −0.01, with z along the axis of Vzz. These counts move charge from anions to cations, so they compare only between sites with like neighbours, and to about 0.03 electron. A positive imbalance makes Vzz more positive, but uneven p orbitals, which aren't counted, often outweigh it."]}, "run_times": {"this_property": ["r²SCAN single point with electric field gradients, 2 runs (24 atoms): 11 s (175 k-points) and 74 s (441 k-points) on 16 vCPUs.", "r²SCAN single point (24 atoms, 175 k-points): 34 s on 16 vCPUs (Intel Xeon).", "Together these used 32 vCPU-minutes."]}}